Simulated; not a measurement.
{"formula": "LiH2PO2", "space_group": "C2/m", "property": "large polarons", "method": {"name": "r²SCAN+rVV10, by Fröhlich's model and Feynman's solution of it, from the band masses, the Born charges and the vibrations at Γ, with the response to a field in r²SCAN", "program": "dft", "known_error": "In our tests on six simple semiconductors and halides, the electrons' coupling lay within 20% of the value that follows from measurements in five (listed by Devreese, arXiv:cond-mat/0004497) and was half of it in CuCl (whose measured phonon we took from memory), and holes, edges of d or f bands and compounds of Pb, Bi or Po weren't tested."}, "notes": ["Masses are in electron masses, at the polar phonons' energy from each band edge, and α is the Fröhlich coupling. The model leaves out short-range forces, which can trap a carrier whatever its α.", "Here k is in the reciprocal vectors of the cell that is given.", "The remaining notes are on the crystal's structure and ground state.", "The gap in r²SCAN+rVV10 is typically 20 to 30% too narrow, by our tests."], "caution": "Some of these results are doubtful; see the notes after them.", "values": {"electron_frohlich_coupling": null, "electron_polaron_binding_meV": null, "electron_polaron_mass_m_e": null, "hole_frohlich_coupling": null, "hole_polaron_binding_meV": null, "hole_polaron_mass_m_e": null, "mean_longitudinal_polar_phonon_meV": null}, "structure": {"cell": {"a": 9.424, "b": 5.246, "c": 6.294, "beta": 110.16}, "sites": [["Li", "4g", 0, 0.2502, 0], ["H", "8j", 0.1462, 0.2115, 0.5696], ["P", "4i", 0.1872, 0, 0.7172], ["O", "4i", 0.0892, 0, 0.8628], ["O", "4i", 0.3567, 0, 0.8311]], "relaxed_in": "r²SCAN+rVV10", "starting_structure": "a measured one from the Crystallography Open Database"}, "ground_state": {"method": "r²SCAN+rVV10", "program": "dft", "energy_above_hull_meV_per_atom": 55, "magnetic_order": "none"}, "notes_on_the_results": {"notes": ["A vibration at Γ is imaginary, at 72i cm⁻¹, so the crystal would distort. That vibration's kinetic energy is 70% P and 29% H.", "ε∞ is 2.20. What follows is for the undistorted crystal, and leaves out any vibration that stays imaginary with the long wave's own field. By the others, 1/ε∞ − 1/ε₀, as a mean over directions, is 0.198. The longitudinal polar modes that screen most lie between 9 and 152 meV. One mean stands for them only roughly. Of all this, only ε∞ counts as a value.", "Electrons, at the zone-boundary point k = (1, 0, 0): the conductivity mass is 0.80, and α uses ⟨√m⟩² = 0.92. Summed over the polar modes, α is 3.48, and with a mean phonon of 49 meV the length √(ħ/2mω) is 9.2 Å. The polaron is bound by 178 meV, and its mass is 2.6. With the band's anisotropy, the coupling is taken to add to the polaron's mass as α = 4.59 would in a round band. By direction and band, the masses run from about 0.42 to 1.9 or more, so one mass stands for them only roughly. None of these numbers for the electrons counts as a value, since the crystal would distort, and since in r²SCAN+rVV10 another valley at a point near k = (0.16, 0, −0.52), or a flat stretch of the band, lies within 0.05 eV of their edge, and the model leaves that out.", "Holes, at a point near k = (0.34, 0, 0.18): the conductivity mass is 3.7, and α uses ⟨√m⟩² = 3.7. Summed over the polar modes, α is 7.40, and with a mean phonon of 46 meV the length √(ħ/2mω) is 4.7 Å. The polaron is bound by 405 meV, and its mass is 92. The polaron's binding and mass are unsure, since so strongly coupled a carrier may well trap itself and hop, which a large polaron's model doesn't describe. None of these numbers for the holes counts as a value, since the crystal would distort.", "The remaining notes are on the crystal's structure and ground state.", "Its volume ends 5% smaller than in the measured structure from which it began. The calculation leaves out thermal and zero-point expansion."]}, "run_times": {"this_property": ["r²SCAN+rVV10 finite-difference Γ-point phonons with their ground state (12 atoms, 72 k-points): 27 s on 16 vCPUs (AMD EPYC).", "r²SCAN DFPT permittivity and Born charges with their ground state (12 atoms, 72 k-points, further k-points of its own for the field's response): 7 s on 16 vCPUs (AMD EPYC).", "r²SCAN+rVV10 single point with band energies, 2 runs (12 atoms, 72 k-points): 5 s (bands at 105 k-points) and 7 s (bands at 197 k-points) on 16 vCPUs (AMD EPYC).", "r²SCAN+rVV10 single point with band energies, 4 runs (12 atoms, 72 k-points): from 6 s (bands at 1 k-point) to 7 s (bands at 11 k-points) on 4 vCPUs (AMD EPYC), summing to 26 s.", "Together these used 14 vCPU-minutes."]}}